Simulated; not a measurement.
{"formula": "TlBiPa2O8", "space_group": "I-4", "property": "refractive index and optical absorption", "method": {"name": "r²SCAN by independent particles, moved to HSE06's gap, without excitons, local fields, phonons or spin–orbit coupling", "program": "dft", "known_error": "In our tests on 54 crystals with direct gaps over 1.2 eV, it missed the refractive index measured below the gap by 3% on average, while Abbe numbers were about a quarter too high, and absorption near the edge was often only half the measured."}, "notes": ["The onsets share the error of HSE06's gap. In our three tests on gaps that end in an empty f level, HSE06 without spin–orbit coupling lay 0 to 1.1 eV above the measured optical gap.", "Coordinates of k are in the reciprocal axes of the conventional cell.", "The remaining notes are on the crystal's structure and ground state.", "Few compounds of Pa have been made, so a missing competing phase is likelier than usual.", "Where empty 5f levels set the gap, that in r²SCAN can be far narrower than a hybrid functional's, and we haven't tested it against measurement."], "caution": "Some of these results are doubtful; see the notes after them.", "structure": {"cell": {"a": 5.469, "c": 10.9}, "sites": [["Tl", "2a", 0, 0, 0], ["Bi", "2c", 0, 0.5, 0.25], ["Pa", "2b", 0, 0, 0.5], ["Pa", "2d", 0, 0.5, 0.75], ["O", "8g", 0.2057, 0.2278, 0.6406], ["O", "8g", 0.2307, 0.2481, 0.8913]], "relaxed_in": "r²SCAN", "starting_structure": "a calculated one from the Alexandria database"}, "values": {"refractive_index_at_long_wavelengths": 2.38, "electronic_permittivity": 5.65, "refractive_index_at_589_nm": 2.48, "refractive_index_at_589_nm_by_polarisation": {"across c": 2.5, "along c": 2.45}, "birefringence_at_long_wavelengths": 0.035, "birefringence_at_589_nm": 0.044, "abbe_number": null, "onset_of_direct_absorption_at_1_per_μm_eV": 3.56, "onset_above_band_gap_eV": 1.06, "onset_of_direct_absorption_at_10_per_μm_eV": 3.8, "direct_absorption_at_589_nm_per_μm": 0, "efficiency_of_an_ideal_solar_cell_0.5_μm_thick_by_direct_absorption_percent": 0.7}, "ground_state": {"method": "r²SCAN", "program": "dft", "energy_above_hull_meV_per_atom": 25, "magnetic_order": "none"}, "notes_on_the_results": {"notes": ["Every transition is moved up by 0.99 eV, which makes the least direct gap 3.47 eV, as in HSE06. The band gap in HSE06 is 2.50 eV, and without phonons nothing is absorbed between the two.", "The transition across r²SCAN's least direct gap, at the zone-boundary point k = (0.5, 0.5, 0.5), is weak: its Kane energy 2|p|²/m is 0.05 eV, as a mean over polarisations (0.07 across c and 0.00 along c). The first transition at that point whose mean Kane energy is 1 eV or more lies 3.02 eV higher.", "The polarisations' onsets lie close together: their spread, from where one reaches 1 per μm to where all do, is 0.08 eV.", "Up to 10 eV, the mean ε₂, smoothed by 0.1 eV, has peaks of 6.5 at 4.9 eV, 5.9 at 6.5 eV, 6.5 at 7.2 eV and 6.2 at 7.8 eV.", "The mean index rises by 0.0865 from 656 to 486 nm, for an Abbe number of 17.1, which doesn't count, since with phonons the crystal would absorb some of that light across its indirect gap.", "Sunlight (AM1.5G) offers 6.2 mA/cm² above the band gap of 2.50 eV, of which a film 500 nm thick on a mirror, with no reflection at its front, absorbs 0.4 by direct transitions. With only the radiative loss of a perfect absorber with that gap, a film's efficiency would be 0.7%. With so indirect a gap a real film also absorbs with a phonon's help, as silicon does, and could be far more efficient.", "If p, d or f levels of Tl, Bi and Pa form a band edge, spin–orbit coupling mixes them, which can brighten a weak or forbidden transition, though not one that parity forbids. r²SCAN misplaces the f levels of Pa, so the transitions from or to them are unreliable.", "Spin–orbit coupling, which is left out, narrows the least direct gap by 0.19 eV, and may move the onsets by as much."]}, "run_times": {"this_property": ["HSE06 single point with band energies (12 atoms, 75 k-points, bands at 5 k-points): 51 s on 16 vCPUs (AMD EPYC).", "r²SCAN single point with independent-particle optics (12 atoms, 5×5×5 k-mesh, 111 bands, k·p interpolation between the k-points): 87 s on 4 vCPUs (Intel Xeon).", "r²SCAN single point with independent-particle optics (12 atoms, 5×5×5 k-mesh, 1 k-point for the optics, 42 empty bands): 39 s on 4 vCPUs (Intel Xeon).", "Together these used 22 vCPU-minutes."]}}